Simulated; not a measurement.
{"formula": "Ni2IrSb", "space_group": "P4/mmm", "property": "Bader charges", "method": {"name": "r²SCAN, with Bader's analysis of the density", "program": "our DFT code", "known_error": "In our tests on over 100 crystals, our DFT code's and VASP's mean charges of an element differed by 0.01 e in the median, and by about 0.3 e at most, in perchlorates, where our DFT code's match a calculation with all the electrons."}, "notes": ["A Bader charge is not an oxidation state: in a salt it's usually smaller, and in an alloy it also counts how the atoms share the space.", "Our own script averages the atoms' charges, and gives any maximum of the density on a bond between two like atoms of a non-metal or metalloid to those atoms.", "Electrons between the atoms, as in an electride, count as an atom's unless the density has a maximum there.", "The values leave out spin–orbit coupling."], "values": {"mean_charges_e": {"Ni": 0.07, "Ir": -0.77, "Sb": 0.64}, "mean_basin_volumes_Å3": {"Ni": 10.8, "Ir": 17.6, "Sb": 15.3}}, "structure": {"cell": {"a": 3.825, "c": 3.728}, "sites": [["Ni", "2e", 0, 0.5, 0.5], ["Ir", "1a", 0, 0, 0], ["Sb", "1c", 0.5, 0.5, 0]], "relaxed_in": "r²SCAN", "starting_structure": "a calculated one from the Alexandria database"}, "ground_state": {"method": "r²SCAN", "program": "our DFT code", "energy_above_hull_meV_per_atom": 112, "magnetic_order": "none"}, "run_times": {"this_property": ["Our DFT code, r²SCAN single point with Bader charges (4 atoms, 3,744 k-points): 22 s on 4 vCPUs (AMD EPYC)."]}}